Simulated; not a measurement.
{"formula": "Nb2FeIr5", "space_group": "Amm2", "property": "orbital make-up of the electronic states", "method": {"name": "r²SCAN, with Löwdin's projections of the states", "program": "our DFT code", "known_error": "In our tests on 61 crystals, our DFT code and VASP agreed within 0.05 eV on a centre and 1 point on a share nine times in ten, but another choice of orbitals often changes a share by 10 to 60% of itself, and typically moves a centre by 0.1 eV, or by 0.3 for an early metal's d and 0.7 for a metal's p."}, "notes": ["Our DFT code projects the states on free atoms' orbitals, made orthogonal by Löwdin's method, and our own script averages over energy, so counts and shares are approximate.", "A shell's centre is the mean energy of the middle 80% of its filled states, over all its element's atoms, and its marks are the means around their 10% and 90% points. Its count includes its share of the bonds, so a formally empty shell has one too.", "Energies are from the Fermi level, and states are counted down to −12 eV, or −17 for Nb 4d. A shell may have gaps between its marks, so its centre is a mean and needn't be a level. Weight in a distant band can pull a mark far out, and the centre too.", "Densities of states are of both spins, and are converged to about 5%, except beside narrow peaks and in dips. Those at the Fermi level are averaged over about 0.1 eV, so beside a steep edge they take in its tail.", "The rest of the states lies in shells that aren't named, such as most elements' outer s, or in no orbital, as between the atoms. Most metals' empty p shells aren't projected on, so their neighbours' counts and shares take in part of that weight.", "These states are calculated without spin–orbit coupling, which would split Ir 5d.", "The remaining notes are on the crystal's structure and ground state.", "r²SCAN puts the magnetic metals Cr, Fe and Co too low in energy beside many of their compounds, so one that has been made can seem unstable, most of all where that element is among its competing phases.", "r²SCAN can give a metal moments that are too large, or that the real one lacks, and can choose the wrong order."], "structure": {"cell": {"a": 4.446, "b": 5.534, "c": 9.526}, "sites": [["Nb", "2a", 0, 0, 0], ["Nb", "2b", 0.5, 0, 0.3284], ["Fe", "2a", 0, 0, 0.503], ["Ir", "2b", 0.5, 0, 0.8268], ["Ir", "4d", 0, 0.2443, 0.7492], ["Ir", "4e", 0.5, 0.2427, 0.5779]], "relaxed_in": "r²SCAN", "starting_structure": "a calculated one from the Open Quantum Materials Database"}, "values": {"filled_shells": {"Nb 4d": {"electrons_per_atom": 4.2, "centre_eV": -3.3, "lower_mark_eV": -6.3, "upper_mark_eV": -0.8}, "Fe 3d": {"electrons_per_atom": 6.6, "centre_eV": -2.9, "lower_mark_eV": -5.1, "upper_mark_eV": -0.6}, "Ir 5d": {"electrons_per_atom": 7.9, "centre_eV": -3.53, "lower_mark_eV": -6.0, "upper_mark_eV": -1.1}}, "states_at_the_fermi_level_per_eV_per_atom": 0.59, "mean_states_per_eV_per_atom_in_ranges_from_the_fermi_level": {"−1.5 to 0 eV": 0.89, "−0.3 to 0 eV": 0.59, "0 to 0.3 eV": 0.49, "0 to 1.5 eV": 0.61}, "shares_at_the_fermi_level_percent": {"Ir 5d": 46, "Fe 3d": 26, "Nb 4d": 16, "the rest": 12}, "states_at_the_fermi_level_per_eV_per_atom_of_its_element": {"Nb 4d": 0.39, "Fe 3d": 1.23, "Ir 5d": 0.43}}, "ground_state": {"method": "r²SCAN", "program": "our DFT code", "energy_above_hull_meV_per_atom": 38, "magnetic_order": "antiferromagnetic"}, "notes_on_the_results": {"notes": ["Within 1.5 eV of the Fermi level the density of states, per eV and atom and averaged over about 0.1 eV, is highest (1.18) at −1.30 eV. Within 1.5 eV of the Fermi level it is lowest (0.41) at +0.25 eV."]}, "run_times": {"this_property": ["Our DFT code, r²SCAN single point with density of states (16 atoms, 224 k-points, 1,260-point k-mesh for the density of states, spin-polarised): 4.8 min on 16 vCPUs (AMD EPYC)."]}}